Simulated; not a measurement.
{"film": "amorphous Ga₂O₃", "defect": "one added H", "method": "Plane-wave PAW DFT in VASP 6.6.1, with the potentials In_d, Ga_d_GW, Zn, O and H, at 450 eV, in a periodic amorphous cell of about 72 metal atoms, made self-consistent at the one k-point (¼, ¼, ¼). Each run begins with a rough one in PBEsol, which in a charged cell gives a BRMIX warning, as it starts from neutral atoms. Every run is a single point at a structure that r²SCAN relaxed in our DFT code, in a cell that a learned potential had quenched. A defect's structure is a minimum from a search about one site. It needn't be the lowest there, nor its charge the stable one. The cell has one defect for about 100 O, and a uniform background cancels any charge. Its O are matched to the perfect film's by the least movement, which also names any vacant site, and a distance from the defect is from the nearest of that site and its H. r²SCAN and LAK are meta-GGAs, and HSE06 is a screened hybrid. A shift is a core electron's binding energy, as XPS sees it, less its element's mean in the perfect cell. An initial-state shift has no hole, and is that of the depth of r²SCAN's 1s level, for the metals too. A shift with the hole comes from the cost in total energy of taking an electron from one atom's O 1s, In 3d, Ga 2p or Zn 2p shell and out of the cell, while the valence electrons relax, without spin, and the atoms and the other core electrons are held. That cost less the 1s level's depth is set against its mean over eight O, or two atoms of that metal, drawn at random from the perfect cell, and the difference is added to the initial-state shift. A defect's cell is aligned with the perfect one on the levels of the half of the atoms that lie furthest from the defect. The atoms described are any hydroxyl's O, the nearest metal to any H on metal and, where electrons are trapped, the nearby metal or pair of metals whose spheres gain most s electrons in r²SCAN. Beside an H, those must also match the metals that hold the electrons in our DFT code. If that leaves no O or no metal, the most changed one is added, which is that within 4 Å whose 1s level the defect moves most, up or down. In, Ga and Zn count as bonded to O within 2.65, 2.35 and 2.5 Å, and to H within 2.45, 2.2 and 2.25, and H to O within 1.3.", "film's_making": "The film is modelled by 8 cubic, periodic and stoichiometric cells of 180 atoms, with no surface and no hydrogen of their own. A learned potential cooled each from a melt, at 10 K/ps from 1,900 to 700 K, at no pressure. r²SCAN relaxed the cells to zero pressure, though a cube keeps a shear stress of about 1 GPa, and aged them: it put a vacancy (neutral, and +2) or a proton at each O, or a hydride beside each metal atom, relaxed, undid that and relaxed again, and kept any form that was over 0.04 eV lower with no O–O or metal–metal bond. A wider search can still find lower ones. A sputtered or ALD film isn't made so, and its structure may differ.", "known_errors": "An initial-state shift can have the wrong sign beside a defect: in our first 450 or so defects, r²SCAN's hole added 0.4 to 1.0 eV at a hydroxyl, and took 0.3 to 1.0 eV from a metal with trapped electrons, 0.2 ± 0.1 from a hydride's metal and 0.1 ± 0.2 from an O beside a vacancy. Beside a charged defect that was alone, with no free carriers, the shifts would be roughly 0.2 eV higher for each positive charge and lower for each negative one, which can be 100% of them, and that isn't added. The few drawn atoms leave the zero of the shifts with a hole unsure by about 0.04 eV, or 8% of a shift of 0.5 eV. In five defects' cells, a cutoff of 600 eV or four k-points moved r²SCAN's shifts by at most 0.01 eV, or 2% of their mean size. Between gases, such shifts were within about 5% of those of PySCF with all electrons, though each metal had only two or three gases. No larger cell was tried, and no second code has repeated a film.", "lab_check": "Against hydroxyls' measured O 1s shifts in eight crystalline hydroxides and oxyhydroxides, r²SCAN's were 14% (0.16 eV) off on average, mostly too small, which passes our bar of 25%. LAK's and HSE06's were 12% off. In amorphous InGaZnO₄, ZnGa₂O₄ and ZnAl₂O₄, seven separations of O 1s from a metal's line, less the same in that metal's own oxide, were 92% (0.23 eV) off in r²SCAN, which misses that bar, though the sources themselves scatter by 0.1 to 0.3 eV. The shifts of metal–metal bonds in GaSe and InSe had the right sign and were 33% too small, but are too few for a test. No shift at a vacancy or a hydride was checked.", "series": "XPS shifts: added H atoms in amorphous Ga₂O₃", "cell": {"name": "cell 4, site 93", "atoms_with_no_defect": "Ga72 O108", "side_Å": 12.82, "film's_density_g/cm³": 5.26}, "charge": "+1", "hydrogen_is": "a hydroxyl", "atoms_within_4_Å_of_the_defect_or_described_below,_by_their_numbers_in_this_cell,_xyz_in_Å": "H 180: 0.00 0.00 0.00; O 132: -0.17 -0.78 0.61; O 85: 0.21 1.30 -0.85; Ga 45: -0.45 0.09 2.39; Ga 38: 1.59 -1.66 0.96; O 177: 2.49 0.04 0.46; Ga 11: -2.17 -1.26 -0.46; O 81: -1.40 -0.69 -2.02; O 158: -1.31 1.57 1.56; Ga 57: -0.15 2.59 0.53; Ga 53: 2.19 0.77 -1.28; Ga 28: -0.88 1.03 -2.32; O 107: 1.62 -0.56 -2.50; O 101: -2.90 -0.47 1.02; O 93: 1.31 -0.80 2.79; O 172: 1.67 2.99 0.42; Ga 29: 1.59 -2.40 -2.04; O 135: 0.42 -3.35 1.10; O 143: -0.17 -3.02 -1.85; O 100: 2.49 -2.50 -0.49; O 118: -2.26 2.17 -1.99; Ga 36: -3.21 1.35 1.36; O 176: -2.24 -3.01 0.16; O 140: -1.61 -0.94 3.33; O 95: 0.44 1.45 3.54; Ga 15: -0.67 -3.84 -0.28; O 147: 2.28 2.39 -2.19", "atoms": [{"line": "O 1s of atom 132", "is": "a hydroxyl's O", "neighbours_(and_how_many_O_each_metal_has)": "Ga at 2.00 Å (6 O), Ga at 2.00 Å (5 O), Ga at 2.32 Å (5 O); H at 1.006 Å", "from_the_defect_Å": 1.01, "in_the_perfect_film": "Ga at 1.84 Å (4 O), Ga at 1.89 Å (6 O), Ga at 1.90 Å (5 O)", "moved_from_there_Å": 0.17, "initial-state_shift_in_r²SCAN_eV": 0.77, "of_which_the_change_from_the_perfect_film_eV": 0.97, "shift_with_the_hole_eV": {"r²SCAN": 1.08, "LAK": 1.2, "HSE06": 1.08}}, {"line": "Ga 2p of atom 45", "is": "the most changed metal within 4 Å", "neighbours": "O at 1.82, 1.90, 1.99, 2.00 and 2.01 Å; nearest metal Ga at 2.89 Å", "from_the_defect_Å": 2.43, "in_the_perfect_film": "O at 1.83, 1.90, 1.92, 1.97 and 2.05 Å; nearest metal Ga at 2.90 Å", "moved_from_there_Å": 0.06, "initial-state_shift_in_r²SCAN_eV": 0.38, "of_which_the_change_from_the_perfect_film_eV": 0.3, "shift_with_the_hole_eV": {"r²SCAN": 0.4, "LAK": 0.42, "HSE06": 0.42}}], "other_atoms_within_4_Å": {"columns": "the atom (and its neighbours), its distance from the defect in Å, its initial-state shift in r²SCAN, and the change in that from the perfect film, in eV", "rows": ["O 85 (Ga3) 1.57 0.30 0.46", "Ga 38 (6 O) 2.50 -0.32 0.19", "O 177 (Ga3) 2.54 0.00 0.07", "Ga 11 (5 O, was 4 O) 2.55 0.14 0.20", "O 81 (Ga3) 2.55 0.31 0.22", "O 158 (Ga3) 2.57 0.43 0.16", "Ga 57 (4 O) 2.65 0.68 0.21", "Ga 53 (5 O) 2.65 0.06 0.05", "Ga 28 (4 O) 2.69 0.16 0.28", "O 107 (Ga3) 3.03 0.24 0.11", "O 101 (Ga3) 3.11 0.11 0.13", "O 93 (Ga4) 3.18 0.42 0.21", "O 172 (Ga3) 3.45 0.29 0.09", "Ga 29 (4 O) 3.52 -0.22 0.04", "O 135 (Ga3) 3.55 -0.07 0.22", "O 143 (Ga3) 3.55 0.12 0.02", "O 100 (Ga3) 3.56 -0.58 0.13", "O 118 (Ga3) 3.71 0.20 0.13", "Ga 36 (5 O) 3.73 0.20 0.09", "O 176 (Ga3) 3.75 -0.04 -0.02", "O 140 (Ga3) 3.82 0.17 0.12", "O 95 (Ga3) 3.85 0.32 0.00", "Ga 15 (4 O) 3.91 0.07 0.02", "O 147 (Ga3) 3.96 0.12 0.02"]}, "initial-state_shifts_in_r²SCAN_of_the_cell's_107_O_other_than_a_hydroxyl's": {"mean_change_from_the_perfect_film_of_the_16_within_4_Å_eV": 0.13, "greatest_eV": {"here": 0.9, "at_the_same_sites_in_the_perfect_film": 0.87}, "number_over_+0.8_eV": {"here": 2, "at_the_same_sites_in_the_perfect_film": 2}}, "rough_addition_to_the_shifts_beside_the_defect_if_it_were_alone,_with_no_background_or_free_carriers,_as_a_point_charge_in_the_film's_calculated_static_permittivity_eV": 0.23, "mean_seconds_for_one_hole_on_16_vCPUs,_with_the_last_two_starting_from_r²SCAN's_orbitals": {"the start in PBEsol": 272, "r²SCAN": 379, "LAK": 343, "HSE06": 2338}, "run_times": ["r²SCAN ground state, with core levels and field gradients, in VASP, 2 runs (180 to 181 atoms): 483 to 758 s each on 16 vCPUs (Intel Xeon).", "single points with a core hole in r²SCAN, then LAK, then HSE06, in VASP, 2 runs (181 atoms): 3,266 to 3,403 s each on 16 vCPUs (AMD EPYC, Intel Xeon).", "LAK ground state, with core levels and field gradients, in VASP (181 atoms): 1,084 s on 16 vCPUs (AMD EPYC).", "HSE06 ground state, with core levels and field gradients, in VASP (181 atoms): 2,220 s on 16 vCPUs (AMD EPYC)."]}